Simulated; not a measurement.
{"formula": "NaCdZr2F11", "space_group": "C2/m", "property": "electric field gradients and quadrupole couplings", "method": {"name": "r²SCAN", "program": "dft", "known_error": "In our tests on 74 crystals, 83 quadrupole couplings of various elements lay typically 10% from the measured ones, and within 25% four times in five, though small ones can be far off."}, "notes": ["The gradients are for atoms at rest. Vzz is the tensor's principal value of largest size. A coupling is the size of eQVzz/h, for the isotope's tabulated quadrupole moment Q (Stone, IAEA, INDC(NDS)-0833, 2021). A site's number counts its element's sites in the structure's order.", "The remaining notes are on the crystal's structure and ground state.", "The gap of a halide in r²SCAN is typically 25 to 35% too narrow, by our tests."], "caution": "The crystal's structure or ground state is in some doubt; see the notes after the results.", "structure": {"cell": {"a": 9.37, "b": 6.94, "c": 7.893, "beta": 116.1}, "sites": [["Na", "2a", 0, 0, 0], ["Cd", "2c", 0, 0, 0.5], ["Zr", "4i", 0.5035, 0, 0.7715], ["F", "2d", 0, 0.5, 0.5], ["F", "4g", 0, 0.3335, 0], ["F", "4i", 0.264, 0, 0.6506], ["F", "4i", 0.2634, 0, 0.1062], ["F", "8j", 0.0051, 0.2137, 0.2957]], "relaxed_in": "r²SCAN", "starting_structure": "a calculated one from the Open Quantum Materials Database"}, "values": {"sites": {"Na": {"Vzz_1e21_V_per_m2": 1.53, "asymmetry": 0.52, "Vzz_axis": "at 88° to its shortest bond (to F)", "isotope": "23Na", "quadrupole_coupling_size_MHz": 3.85, "highest_NQR_line_MHz": 2.01}, "Cd": {"Vzz_1e21_V_per_m2": -2.16, "asymmetry": 0.2}, "Zr": {"Vzz_1e21_V_per_m2": 8.54, "asymmetry": 0.53, "isotope": "91Zr", "quadrupole_coupling_size_MHz": 36.4, "highest_NQR_line_MHz": 10.4}, "F1": {"Vzz_1e21_V_per_m2": 9.15, "asymmetry": 0.49}, "F2": {"Vzz_1e21_V_per_m2": 4.76, "asymmetry": 0.25}, "F3": {"Vzz_1e21_V_per_m2": 6.33, "asymmetry": 0.15}, "F4": {"Vzz_1e21_V_per_m2": 2.48, "asymmetry": 0.4}, "F5": {"Vzz_1e21_V_per_m2": 7.32, "asymmetry": 0.05}}}, "ground_state": {"method": "r²SCAN", "program": "dft", "energy_above_hull_meV_per_atom": 12, "magnetic_order": "none"}, "notes_on_the_results": {"notes": ["The remaining notes are on the crystal's structure and ground state.", "The crystal's relaxation moved far from the starting structure."]}, "run_times": {"this_property": ["r²SCAN single point with electric field gradients (15 atoms, 189 k-points): 10 s on 16 vCPUs (AMD EPYC)."]}}